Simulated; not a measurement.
{"formula": "Cs2P2Se6", "space_group": "Immm", "property": "spin–orbit splittings at the band edges", "method": {"name": "r²SCAN with spin–orbit coupling", "program": "dft", "known_error": "In our tests on 11 semiconductors with no atom heavier than tellurium, r²SCAN's split-off energies were typically 5% under the measured ones (in Carrier and Wei, arXiv:cond-mat/0403409), while its gaps are usually too narrow, and its spin splittings have had only one test against measurement (Sakano et al., arXiv:1205.3005)."}, "notes": ["The bands, and so the gap, were made self-consistent with spin–orbit coupling, with no atom moved.", "The crystal has an inversion, which with time reversal keeps every level twofold, so no band's spins are split.", "Coordinates of k are in the reciprocal axes of the conventional cell.", "The remaining notes are on the crystal's structure and ground state.", "The gap in r²SCAN+rVV10 is typically 20 to 30% too narrow, by our tests."], "values": {"r²SCAN_gap_without_the_coupling_eV": 1.21, "r²SCAN_gap_with_the_coupling_eV": 1.21, "valence_top_at": "near k = (0, 0, 0.29)", "conduction_bottom_at": "zone-boundary point k = (0, 0.5, 0.5)", "valence_spin_splitting_meV": 0, "valence_spin_splitting_coefficient_α_eV_Å": 0, "conduction_spin_splitting_meV": 0, "conduction_spin_splitting_coefficient_α_eV_Å": 0}, "structure": {"cell": {"a": 7.417, "b": 8.857, "c": 9.808}, "sites": [["Cs", "4g", 0, 0.2692, 0], ["P", "4i", 0, 0, 0.3383], ["Se", "4h", 0, 0.1902, 0.5], ["Se", "8m", 0.2471, 0, 0.2264]], "relaxed_in": "r²SCAN+rVV10", "starting_structure": "a calculated one, made by putting other elements into a structure from the Materials Project or the Crystallography Open Database and relaxing it with the learned potential PET-OMat"}, "ground_state": {"method": "r²SCAN+rVV10", "program": "dft", "energy_above_hull_meV_per_atom": 0, "magnetic_order": "none"}, "notes_on_the_results": {"notes": ["Without the coupling, neither edge is a threefold level that lies clear of the other bands, so no split-off energy is given."]}, "run_times": {"this_property": ["r²SCAN single point, 2 runs (10 atoms): 5 s (3×3×3 k-mesh) and 15 s (5×5×5 k-mesh) on 4 vCPUs.", "r²SCAN single point with band energies, 2 runs (10 atoms, 3×3×3 k-mesh): 9 s (bands at 18 k-points) and 19 s (bands at 53 k-points) on 4 vCPUs.", "r²SCAN+SOC single point with band energies (10 atoms, 3×3×3 k-mesh, with a search for the band edges over many further k-points): 9 s on 16 vCPUs (AMD EPYC).", "Together these used 5.6 vCPU-minutes."]}}